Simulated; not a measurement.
{"formula": "CuHg2NiF8", "space_group": "P-1", "property": "electric field gradients and quadrupole couplings", "method": {"name": "r²SCAN+U (U = 3 eV on Cu and 2.4 eV on Ni)", "program": "our DFT code", "known_error": "These runs use our DFT code's usual PAW data, as the ground state did."}, "notes": ["The gradients are for atoms at rest. Vzz is the tensor's principal value of largest size. A coupling is the size of eQVzz/h, for the isotope's tabulated quadrupole moment Q (Stone, IAEA, INDC(NDS)-0833, 2021). A site's number counts its element's sites in the structure's order.", "Spin–orbit coupling is left out, which can move the gradients at and beside Hg. In our tests it moved some heavy elements' by next to nothing, and Bi's in Bi₂Se₃ by over half.", "We haven't compared a gradient at Hg with measurement, so the known error doesn't cover it.", "The gradients are those of the magnetic state, whose order, uneven filling of the orbitals or slight distortion can give a site a gradient or an asymmetry that the structure's symmetry forbids. Where it makes a site's atoms differ, the largest is given. An NQR line leaves out the hyperfine field of that order, which would split it.", "The remaining notes are on the crystal's structure and ground state.", "In our tests on five chlorides and bromides, the gap in r²SCAN with a U was up to 1.5 eV too narrow. We have tested no fluoride, whose gap may be several eV too narrow.", "r²SCAN+U can choose the wrong magnetic order, or give one to a crystal that really has none.", "Where Cu is beyond divalent, the gap and the moments can be false: r²SCAN with a U gave both to LaCuO₃, whose films are paramagnetic metals (Wang et al., arXiv:2504.07369, 2025)."], "caution": "Some of these results are doubtful; see the notes after them.", "structure": {"cell": {"a": 4.41, "b": 5.182, "c": 6.922, "alpha": 86.26, "beta": 89.48, "gamma": 86.15}, "sites": [["Cu", "1a", 0, 0, 0], ["Hg", "2i", 0.4116, 0.5211, 0.7418], ["Ni", "1b", 0, 0, 0.5], ["F", "2i", 0.108, 0.283, 0.2957], ["F", "2i", 0.1413, 0.1431, 0.7573], ["F", "2i", 0.3354, 0.7492, 0.0129], ["F", "2i", 0.3673, 0.7735, 0.4644]], "relaxed_in": "r²SCAN+U (U = 3 eV on Cu and 2.4 eV on Ni)", "starting_structure": "a calculated one from the Alexandria database"}, "values": {"sites": {"Cu": {"Vzz_1e21_V_per_m2": -17.0, "asymmetry": 0.04, "isotope": "63Cu", "quadrupole_coupling_size_MHz": 90.6, "highest_NQR_line_MHz": 45.3}, "Hg": {"Vzz_1e21_V_per_m2": 6.64, "asymmetry": 0.36, "Vzz_axis": "at 88° to its shortest bond (to F)", "isotope": "201Hg", "quadrupole_coupling_size_MHz": 62.2, "highest_NQR_line_MHz": 31.7}, "Ni": {"Vzz_1e21_V_per_m2": -4.29, "asymmetry": 0.93, "isotope": "61Ni", "quadrupole_coupling_size_MHz": 16.8, "highest_NQR_line_MHz": 9.52}, "F1": {"Vzz_1e21_V_per_m2": -5.85, "asymmetry": 0.58}, "F2": {"Vzz_1e21_V_per_m2": -10.2, "asymmetry": 0.6}, "F3": {"Vzz_1e21_V_per_m2": -9.03, "asymmetry": 0.93}, "F4": {"Vzz_1e21_V_per_m2": -8.78, "asymmetry": 0.59}}}, "ground_state": {"method": "r²SCAN+U", "program": "our DFT code", "energy_above_hull_meV_per_atom": 53, "magnetic_order": "antiferromagnetic", "kind_of_order_is_decided_in_this_method": false}, "notes_on_the_results": {"notes": ["The gradient at Ni is less sure than the known error says. In our repeats of gradients over 0.3 × 10²¹ V/m² that passed our other checks, our DFT code's and VASP's sizes differed by over a quarter at 17 of 48 sites of Ni, against 4% of the sites of most other elements.", "Where the asymmetry is near 1, Vzz's sign and axis say little.", "The remaining notes are on the crystal's structure and ground state.", "The magnetic order is undecided, since the lowest states are too close to rank with confidence.", "The electrons with a U may settle in several states, and this is the lowest that a search found in this cell."]}, "run_times": {"this_property": ["Our DFT code, r²SCAN+U single point with electric field gradients (24 atoms, 126 k-points, spin-polarised): 95 s on 16 vCPUs (Intel Xeon)."]}}